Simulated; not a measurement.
{"material": "amorphous Sb₁₈Te₇₆Se₆", "family": "selector and phase-change alloys", "design": {"base": "Te", "second": "Se", "second_percent": 6, "third": "Sb", "third_percent": 18, "fourth": null, "fourth_percent": 0}, "nominal_atomic_percent": {"Sb": 18.0, "Se": 6.0, "Te": 76.0}, "method": "One cell of this glass. A learned potential (a NEP) made a melt of about 100 atoms at 1400 K. The DFT code then cooled it on r²SCAN+rVV10's own forces, from 1200 to 300 K at 14 K/ps under 0.3 GPa, at Γ, with large-core PAW datasets, a cutoff of 300 eV, a smearing of 0.15 eV, steps of 10 fs and a loose convergence of the electrons. It then relaxed the atoms and the volume at 0 K, with its usual datasets. One cell's values scatter about the glass's. The load was chosen to bring six trial glasses near their measured densities when a learned potential cooled them. So fast a quench leaves more disorder than a real glass has, and the composition may really crystallise or unmix. The DFT code calculated the cells in r²SCAN+rVV10 at Γ, without spin. A cell counts as relaxed if no force is over 0.15 eV/Å. A learned potential proposes how the ions follow a strain or a field, and directions in which it slides are pinned. That can leave one cell's modulus a fifth too high. The moduli are Voigt's averages, an upper bound. Neighbours are counted within 0.4 Å of the sum of their covalent radii but not across four-membered rings, and their means are over the atoms. The mean bond length averages each kind of bond's median. The formation energy is from the elements' crystals, in the same build and at the same cutoff but on their own k-meshes, with no correction. The electrons' responses are plain r²SCAN's. ε∞ and the Born charges are by perturbation theory, on a shifted 2×2×2 mesh. The spectrum is the DFT code's, of independent electrons on a 2×2×2 mesh, with the empty bands raised by HSE06's shift. Tauc's line is fitted where α is 100,000 to 400,000 per cm. The index is at 1550 nm, from that spectrum alone. The index leaves out the defects' absorption, below the Tauc gap or under 0.25 eV in r²SCAN. From that cut up to the foot of the range of Tauc's fit, or to 0.2 eV above the cut if that is higher, ε₂ is capped by a curve of Tauc's form, (1 − cut/E)², which is scaled to meet the spectrum there, so that ε₂ falls to zero with no step. That shape is a choice. The cut, and the share of ε₂ that the cap keeps, are the whole glass's. A nearly gapless cell's index can be a fifth from the others'. In plain r²SCAN this cell's gap is 0.68 eV at Γ, but 0.62 eV on the spectrum's mesh, so a gap at Γ overstates its band gap.", "check_against_measurements": "None of these values has been checked against measurements.", "atoms_in_the_cell": {"Sb": 18, "Se": 6, "Te": 76}, "density_g_per_cm3": 5.617, "youngs_modulus_gpa": null, "mean_coordination": 2.44, "mean_bond_length_angstrom": 2.832, "formation_energy_ev_per_atom": 0.052, "static_dielectric_constant": 35.289, "refractive_index": 4.353, "tauc_gap_ev": 0.885, "bulk_modulus_gpa": null, "shear_modulus_gpa": null, "electronic_dielectric_constant": 16.707, "hse06_gap_between_levels_at_gamma_ev": 0.972, "failures": [], "structure_relaxed_by_dft": {"cubic_cell_side_angstrom": 15.404, "positions_angstrom": {"Sb": [[14.694, 14.467, 3.529], [12.516, 10.061, 10.478], [0.085, 3.545, 9.409], [10.345, 7.345, 12.275], [4.577, 10.045, 4.33], [8.078, 1.319, 12.591], [15.011, 11.056, 5.252], [11.344, 10.168, 4.539], [15.369, 13.356, 8.171], [6.103, 5.698, 6.264], [4.47, 14.126, 1.351], [8.992, 13.751, 0.842], [15.197, 12.615, 12.059], [3.531, 7.932, 8.025], [7.748, 2.96, 3.939], [12.073, 14.63, 12.907], [0.983, 6.54, 2.433], [7.07, 9.798, 13.385]], "Se": [[12.43, 7.438, 10.8], [13.51, 13.16, 10.141], [9.732, 1.104, 10.62], [14.714, 4.83, 1.252], [13.413, 13.144, 5.383], [1.205, 12.799, 3.588]], "Te": [[1.972, 13.239, 10.203], [12.719, 3.561, 9.799], [10.455, 0.289, 6.562], [9.211, 9.665, 15.309], [13.714, 15.143, 15.205], [2.514, 9.672, 2.453], [10.467, 13.0, 7.377], [5.895, 2.037, 10.508], [8.67, 3.988, 7.618], [4.721, 5.64, 1.971], [1.186, 4.364, 13.465], [5.321, 11.234, 15.169], [1.632, 12.486, 0.278], [1.285, 10.267, 9.199], [14.622, 0.674, 7.799], [10.834, 14.325, 2.923], [12.787, 5.28, 7.567], [10.127, 3.843, 5.125], [9.048, 5.421, 10.505], [0.715, 7.532, 8.308], [10.374, 0.859, 14.415], [13.357, 1.968, 12.641], [13.754, 9.867, 2.96], [4.809, 8.406, 1.147], [13.182, 12.934, 1.444], [7.645, 11.473, 2.182], [8.128, 10.092, 5.628], [4.276, 8.872, 11.677], [2.882, 10.935, 13.688], [7.374, 8.437, 7.743], [7.837, 1.224, 8.682], [12.883, 10.559, 13.306], [2.192, 2.656, 1.438], [2.534, 14.019, 6.208], [12.767, 9.857, 6.929], [9.003, 2.871, 1.421], [14.88, 7.486, 4.597], [8.402, 4.241, 13.186], [0.312, 9.769, 11.763], [13.806, 3.694, 5.448], [7.766, 12.411, 7.108], [4.186, 15.387, 13.773], [5.595, 1.153, 6.407], [11.369, 4.075, 2.189], [0.957, 0.972, 5.643], [0.128, 7.975, 0.082], [3.539, 10.973, 6.736], [5.667, 10.81, 10.104], [6.963, 0.212, 1.523], [5.618, 12.801, 3.775], [3.611, 0.992, 3.044], [9.73, 6.872, 7.929], [4.938, 2.521, 14.624], [10.789, 12.112, 14.184], [4.202, 3.53, 5.942], [0.84, 5.045, 5.422], [3.698, 7.035, 5.348], [3.962, 15.319, 8.274], [10.972, 5.025, 13.851], [9.484, 13.202, 10.515], [14.943, 2.554, 2.394], [9.692, 10.406, 10.288], [10.41, 7.483, 4.381], [6.228, 6.922, 10.885], [0.476, 1.685, 11.558], [2.378, 6.715, 14.534], [8.581, 15.379, 4.504], [4.722, 5.393, 9.037], [10.863, 6.759, 1.695], [1.284, 15.012, 14.518], [7.793, 13.233, 12.812], [5.385, 13.19, 11.376], [7.341, 7.457, 15.006], [0.881, 5.921, 10.904], [3.811, 3.995, 12.577], [7.08, 5.906, 3.412]]}}, "notes_on_the_results": {"why_null": "Values of youngs_modulus_gpa, bulk_modulus_gpa and shear_modulus_gpa that aren't known to be sound are left out."}, "run_times": ["melt and quench on a learned NEP in LAMMPS, and an anneal on PET-MAD-S 1.6, of which only 4 hot melts are used here, 6 runs (100 atoms): 872 to 1,416 s each on 4 vCPUs (AMD EPYC).", "r²SCAN+rVV10 dynamics in the DFT code, for one of a quench's four stages, 16 runs (100 atoms): 185 to 253 s each on one H100.", "r²SCAN+rVV10 relaxation, 4 runs (100 atoms): 137 to 429 s each on 8 vCPUs (Intel Xeon).", "r²SCAN optical spectrum and HSE06 levels in the DFT code, 4 runs (100 atoms): 160 to 204 s each on 16 vCPUs (AMD EPYC).", "r²SCAN+rVV10 elastic constants in the DFT code, with the ions' moves proposed by the learned potential PET-MAD-S 1.6, 4 runs (100 atoms): 243 to 513 s each on 16 vCPUs (AMD EPYC, Intel Xeon).", "r²SCAN response to a field in the DFT code, 4 runs (100 atoms): 28 to 39 s each on one H100.", "r²SCAN+rVV10 force constants in the DFT code, along moves proposed by the learned potential PET-MAD-S 1.6, 4 runs (100 atoms): 146 to 223 s each on 16 vCPUs (AMD EPYC)."]}